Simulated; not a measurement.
{"formula": "Cu2Al", "space_group": "P-3m1", "property": "plasma frequency and Fermi velocity", "method": {"name": "r²SCAN", "program": "The DFT code and BoltzTraP2 26.3.1", "known_error": "In our tests on 28 metals, its plasma frequencies missed the measured ones by 13% in the median and were mostly too high, most of all in the magnets Fe and FeSn, at 1.7 and 2.6 times the measured."}, "notes": ["BoltzTraP2 interpolated the bands from 1904 irreducible k-points. The sums over the Fermi surface are at 300 K, without spin–orbit coupling. The plasma frequency is Drude's, unscreened. All electrons are taken to have one mean free path λ, which isn't calculated. Correlations that make electrons heavier are left out."], "caution": "The crystal's structure or ground state is in some doubt; see the notes after the results.", "values": {"plasma_frequency_eV": 7.98, "rms_fermi_velocity_1e5_m_per_s": 11.7, "resistivity_times_mean_free_path_1e-16_ohm_m2": 9.24, "lowest_plasma_frequency_eV": 7.29, "highest_plasma_frequency_eV": 8.3, "resistivity_times_mean_free_path_along_best_axis_1e-16_ohm_m2": 8.63, "resistivity_times_mean_free_path_along_worst_axis_1e-16_ohm_m2": 10.8}, "structure": {"cell": {"a": 4.111, "c": 5.055}, "sites": [["Cu", "1a", 0, 0, 0], ["Cu", "1b", 0, 0, 0.5], ["Cu", "2d", "1/3", "2/3", 0.1772], ["Al", "2d", "1/3", "2/3", 0.6827]], "relaxed_in": "r²SCAN", "starting_structure": "a calculated one from the Alexandria database"}, "ground_state": {"method": "r²SCAN", "program": "dft", "energy_above_hull_meV_per_atom": 18, "magnetic_order": "none"}, "notes_on_the_results": {"notes": ["The plasma frequency is 8.30 eV in the ab plane and 7.29 along c, with a root mean square of 7.98. On their own k-mesh, these sums have 0.22 states per eV and atom at the Fermi level.", "The resistivity times λ is 8.63 × 10⁻¹⁶ Ω m² in the ab plane and 10.8 along c, with a harmonic mean of 9.24.", "The remaining notes are on the crystal's structure and ground state.", "The crystal's relaxation began in space group C2/m with 6 atoms in the primitive cell, and ended within 0.03 Å of the higher symmetry of space group P-3m1.", "Another structure of this formula, one built by analogy with a form of Ag₂Al, in space group Cmcm, lies 10 meV per atom below the crystal."]}, "run_times": {"this_property": ["r²SCAN single point with band energies, 3 runs (6 atoms, 576 k-points): from 19 s (bands at 262 k-points) to 21 s (bands at 320 k-points) on 4 vCPUs (Intel Xeon), summing to 61 s.", "r²SCAN single point with band energies, 3 runs (6 atoms, 576 k-points): from 6 s (bands at 704 k-points) to 13 s (bands at 952 k-points) on 16 vCPUs (Intel Xeon), summing to 31 s.", "BoltzTraP2, band interpolation and Boltzmann transport, 3 runs (6 atoms, 4 bands): from 9 s (262 irreducible k-points) to 21 s (1,904 irreducible k-points) on 4 vCPUs (Intel Xeon), summing to 41 s.", "Together these used 15 vCPU-minutes."]}}